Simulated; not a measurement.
{"formula": "MgMn5Se6", "space_group": "C2/m", "property": "band gap and magnetic moments under pressure", "method": {"name": "r²SCAN, from cells of slightly less and more volume with the shape and atoms relaxed, at 0 K", "program": "dft", "known_error": "In our tests of r²SCAN on nine mostly stiff crystals without moments, the gap's dE/d ln V was on average 1.0 eV from the measured one and its dE/dP 7 meV per GPa, though a soft crystal's error per GPa can be many times that, and those tests say nothing of a magnet's slopes."}, "notes": ["The remaining notes are on the crystal's structure and ground state.", "r²SCAN can choose the wrong magnetic order, or give one to a crystal that really has none."], "caution": "Some of these results are doubtful; see the notes after them.", "structure": {"cell": {"a": 6.657, "b": 11.522, "c": 6.656, "beta": 109.42}, "sites": [["Mg", "2a", 0, 0, 0], ["Mn", "2d", 0, 0.5, 0.5], ["Mn", "4g", 0, 0.3337, 0], ["Mn", "4h", 0, 0.1671, 0.5], ["Se", "4i", 0.2509, 0, 0.7484], ["Se", "8j", 0.2496, 0.3327, 0.7501]], "relaxed_in": "r²SCAN", "starting_structure": "a calculated one from the Alexandria database"}, "values": {"gap_slope_with_pressure_meV_per_GPa": null, "gap_slope_with_log_volume_eV": null, "least_direct_gap_slope_with_log_volume_eV": 3.31, "log_moment_slope_with_log_volume": 0.19, "hydrostatic_bulk_modulus_GPa": 71.3}, "ground_state": {"method": "r²SCAN", "program": "dft", "energy_above_hull_meV_per_atom": 39, "band_gap_eV": 1.62, "magnetic_order": "antiferromagnetic"}, "notes_on_the_results": {"notes": ["With 2% less and more volume (steps of 0.02 in ln V), and the shape and atoms relaxed, in the same magnetic order, the pressure changes by +1.48 and −1.37 GPa, which is a bulk modulus of 71.3 GPa. Each 1% of volume changes a by 0.33%, b by 0.34% and c by 0.33%, and the angles too.", "The r²SCAN gap changes by −51 meV when squeezed and by +33 meV when stretched. Those make no single slope. The squeezed side alone gives a dE/d ln V of 2.53 eV and the stretched side 1.67, and neither counts as a result.", "The least direct gap changes by −68 meV when squeezed and by +64 meV when stretched, so its dE/d ln V is 3.31 eV and its dE/dP is −46.4 meV per GPa.", "The integral of the spin density's size, which is 1.95 μB per atom, changes by −0.38% when squeezed and by +0.37% when stretched, so d ln m/d ln V is 0.19.", "The remaining notes are on the crystal's structure and ground state.", "In its magnetic order, a distortion shifts atoms by up to 0.02 Å, which is averaged out in the structure that is given.", "Without a U, the gap in r²SCAN of a compound with moments on an open d shell can be several times too narrow."]}, "run_times": {"this_property": ["r²SCAN relaxation in a fixed cell, 9 runs (24 atoms, 90 k-points, spin-polarised): from 49 s (1 step) to 1.7 min (2 steps) on 16 vCPUs (AMD EPYC), summing to 11 min.", "r²SCAN single point with band energies, 3 runs (24 atoms, 90 k-points, bands at 41 k-points, spin-polarised): 39 to 79 s each on 16 vCPUs, summing to 2.7 min.", "Together these used 3.6 vCPU-hours."]}}